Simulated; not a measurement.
{"film": "TiSi2", "face": "C54-TiSi₂(131)", "precursor": "Ti(C6H6)2", "co_reactants": ["SiH3Cl"], "abbreviations": {"C6H6": "benzene, C6H6"}, "about": "A calculated cycle of thermal atomic layer deposition (ALD), in growth on one face of the film itself, so it says nothing of nucleation on another material. Its values are calculated, and use a measurement only where they say so. The precursor and the process may never have been tried, and volatility wasn't calculated. * marks an adsorbed species, (g) a gas and (s) a solid. Formulas show which atoms are joined, and no multiple bonds.", "caveat": "In rev-vdW-DF2's tests of this slab with Cl, CO and an adatom, a finer k-mesh than the energies' moved an energy of adsorption by up to 0.01 eV (0.8%), a wider cell (where the site was the same) by 0.008 eV (0.5%), and more held layers by 0.01 eV (0.7%), where the percentages are of those energies' mean size. By rev-vdW-DF2's static energies this ending would take up more Si even at the film's Si-poor limit, so a lone fragment here binds to a face that would probably be partly covered. The film is taken to be this form of the crystal, though it may grow in another, or be amorphous.", "series": ["Thermal ALD on C54-TiSi₂(131) with SiH3Cl, in which the metal's precursor changes", "Thermal ALD on C54-TiSi₂(131) from Ti(C6H6)2, in which the co-reactant changes", "Thermal ALD from Ti(C6H6)2 and SiH3Cl, in which the film or its face changes"], "conditions": "Ti(C6H6)2 at 10 Pa for 2 s, then SiH3Cl at 100 Pa for 10 s, each followed by 5 s in vacuum.", "method": {"slab": "The slab was cut from the crystal at rev-vdW-DF2's lattice (a = 4.805, b = 8.267, c = 8.541 Å), and is 7.5 Å thick, with its lowest 50% of atoms held and Si and Ti outermost. In rev-vdW-DF2 its surface energy is 10% above that of the lowest face that was tried, (111), at chemical potentials midway between those of the film's equilibria with its two neighbouring solids.", "dft": "Plane-wave PAW DFT in our DFT code. Each adsorbed fragment and each step was calculated alone on a slab about 11 to 14 Å wide. Learned potentials proposed poses and paths, and rev-vdW-DF2 gave the structures and the adsorbates' harmonic vibrations. r²SCAN+rVV10, optB88-vdW and RPBE are single points on those. optB88-vdW is close kin to rev-vdW-DF2, so their agreement shows little. RPBE has no dispersion, and can leave a molecule unbound on those structures, which acts as a false barrier to its landing, so its kinetics means little for bulky precursors.", "network": "The steps were listed by rule: the loss of each ligand, the scissions of small fragments, chosen transfers of H and of ligands, and the ways to volatile products. A step outside that list may be faster. A metal complex or silane that any of our cycles doses is taken only in the pose in which it lands, even where a step makes it on the face. Some have a form that is lower by 0.2 to about 2 eV, so such a step can be far too slow. A larger ligand breaks down only by the one or two routes that a rough search with the learned potential PET-MAD found easiest, and takes H in one order. That choice matters: for one Ru precursor, adding other cycles' carbon fragments cut the growth 7 to 600 times, and the precursor's own deposition thousands of times.", "rates": "Harmonic transition-state theory, on the adsorbates' own modes less a saddle's lowest, with those under 50 cm⁻¹ raised to that, and ideal gases with their full entropy. There's no tunnelling, and equivalent paths count once. Diffusion and a molecule's landing in its adsorbed state are assumed to have no barrier. An atom joins or leaves a solid, with no barrier, as a bare adatom. On a flat face a lone one usually lies well above the solid, so the last ligand may leave more easily at a real step or island. A metal atom can also do so with one of the face's O, as at a kink, and in a further run with one halogen. Either can give etching, which may or may not be real. Where DFT's layers of a compound film's own elements, or of Al or Zn, gather into islands, atoms also pass straight between those and the solids, which can speed etching as well as growth, though a step's values are a lone adatom's. Other atoms first have to leave theirs.", "simulation": "Our own mean-field rate equations, with 15 sites a nm² and nothing fitted to measurements, ran from the clean face for up to 100 cycles. Residues can go on building up for thousands, so even a growth that isn't marked as still changing may later fall, or stop. By-products never return, one with a metal, Si or B but no C or H leaves no faster than its vapour pressure in that functional allows (where it isn't also a reactant, and the calculated solids and 100 Pa of O2 can make it up; RPBE's is often many powers of ten above the others', and can give false etching), and the face keeps its structure. In a cycle, residues stay on top and block the face, and a solid that their chemical potentials favour is only noted. The precursor was also run by itself, on the steps that all its cycles on this face share, and once more with its metal's carbides, nitrides, oxides and phosphides free to grow and one atomic layer of the film within reach. Any carbon of its own can also become graphite, with no barrier, in a third such run, and in no other. In those three its own O, and its N except on a nitride, are crowded as its other fragments are. No other solid has a surface of its own, so the model can miss the growth of an oxide that ends a real window. The cycles ended sooner only where they repeated exactly, or were very slow to integrate. Any others are marked as still changing if their deposit varied by over 5% plus 0.005 atoms a nm² in the last 30, unless they swing. A swing's mean can depend on the time steps. The metal and each calculated compound of the film's two elements can grow, with no barrier to nucleation or to mixing, though a bare metal atom reaches a compound only through its pure solid, and one atomic layer of the earlier film can react in each cycle, or in the whole of a reactant's run by itself. Many windows rest on that depth. Si or B that nothing takes up stays adsorbed, so its dose limits itself by assumption. Bare foreign adatoms that are under 1e-20 a site name no solid, unless the face also holds islands of them, or bare carbon chains.", "crowding": "A fragment's binding weakens as in DFT's layers of it, or of one with the same two or more atoms other than H, and steeply beyond the densest, which a small cell can make too sharp for a large ligand. Any other, and NH3, is raised by the layer's spreading pressure times its van der Waals footprint, and if it's volatile by at most its binding. Any attraction in DFT's layers is left out, unless single atoms gather into islands. A gas with a calculated vapour pressure counts as volatile above 1e-4 Pa, a sharp switch that can itself start or stop the growth. Only this cycle's own layers lend their curves, so another cycle on this face may crowd the same fragment differently. A molecule that may lie on top of the layer takes almost no room, so one that evaporates slowly can pile up past a layer. A metal complex's saddle is raised as its reactants are, and any other by the mean of its two sides. There are no hydrogen bonds between unlike species, so NH3 and H2O are hindered too much. In 5678 of our rev-vdW-DF2 calculations of a fragment or a saddle in a layer of another, made after this rule was chosen, the mean rise was 0.52 eV, and 0.80 eV by this rule, whose mean error was 0.50 eV (77% of the rises' mean size). 40% of those layers were of O, CO, Cl or F, and 75% on pure metals. A full layer can jam, since a step's products need their whole size in it, which can give a false lack of growth. Growth can be very sensitive to those sizes: making one residue 7% smaller cut one cycle's a hundredfold, and giving fragments that differ only in H their own sizes, in place of one, moved some onsets by over 200 K, in several functionals alike. The model also assumes that H crowds only H, that bare metal atoms crowd only each other, that a co-reactant's own O, N, halogen, Si, B, Al or Zn species crowd only each other (but for O beside a halide or oxide precursor), and that all the rest crowd each other. In DFT's layers those groups do crowd each other. The assumption stands in for a real layer's defects and for reactions on top of it, so the groups' amounts can add up to more than a real face holds. One further run has a single group. Where a layer was calculated in two cells, and its lone fragment binds more strongly in the wider one than in the narrower, that gain is left out, as is any smaller repulsion."}, "checks_against_measurements": ["This model missed our pass mark against published processes (70% of each outcome right, and temperatures within 50 K, better than guessing their median and 75% in order). So did an earlier version, whose cases guided its changes. It ran at its own doses, on flat faces, and is fitted to no case, but wasn't built blind to any. Growth counted, self-limited or not, at any temperature that the paper tried, unless one foreign solid stayed favoured. The figures are rev-vdW-DF2's. Its new cases are too few for a pass. Of 6 processes that grew the metal, it grew it in 3, but all of those are just old cases with one more dose. In 6 that grew an oxide or a nitride, it grew no metal, but nothing else either. For 7 precursors, its temperatures of decomposition were a mean 219 K from the published ones (42% of the absolute temperature; +162 K with its sign), or 120 K (23%; +40 K) if their carbon can become graphite, against 85 K for guessing their median. Many of the published ones are only upper bounds, and one is disputed. On the old cases, which are no test of the changes, it grew the metal in 19 of the 24 that did (RPBE in 4, and rev-vdW-DF2 in 2 if every adsorbate crowds every other), and wrongly in 3 of the 11 that didn't. It was off by 78 K (16%; +58 K) in 18 lowest reported temperatures of growth, against 47 K for guessing, and by 267 K (50%; +255 K) in 8 of decomposition, or 126 K (24%; +37 K) with graphite, against 86 K. Temperatures outside 50 to 650 °C count as those ends, and without graphite 9 of the 15 precursors didn't decompose below 650 °C. Most of the processes that grew the metal burn the ligands of Ru, Rh or Ir, and none confirms the model's growth from a chloride, or of a silicide or an aluminide.", "The model also missed our pass mark on published processes for Co, Cu, Ni, Pt, W and four nitrides, with no silicide or aluminide among them. They were listed beforehand, but the model was then changed after runs on closely related cycles, and a few weren't calculated. In rev-vdW-DF2 it grew the metal in 13 of 15 that did (7 if every adsorbate crowds every other, and 4 in RPBE), though two of those were only a Cu precursor's own decomposition. The count stayed at 13 until more of nitrogen's steps were added, which made it 14, but that came after these results had been seen, so the gain is no test. It grew the metal in just 2 of 12 more that had been set aside as poorer tests. It grew a conducting nitride in 2 of 10 that did, and only from 450 °C. Of 28 that gave an oxide, another nitride or nothing, it wrongly grew the conductor in 11 (4 with that crowding), and nothing in 14. With O₂ or O₃ as the only co-reactant, all 12 processes of Co, Cu, Ni and W really gave oxides, but it gave the metal in 7. It was off by a mean 122 K (23% of the absolute temperature; +89 K with its sign) in 11 lowest reported temperatures of growth, most of all on the nitrides, against 79 K for guessing their median. In 11 temperatures of decomposition, many only bounds and none on Cu or Ni, it was off by 264 K (51%; +264 K), or 135 K (26%; +84 K) with graphite, against 66 K. Those figures count as 650 °C the 2 that didn't grow below that, and the 7 that didn't decompose (1 with graphite).", "Against the tabulated enthalpies of 26 whole reactions of 12 precursors (halides, carbonyls and RuO₄), for each molecule of precursor, the mean absolute error was 1.57 eV (47% of the mean size) in rev-vdW-DF2, 1.59 (47%) in r²SCAN+rVV10, 1.94 (57%) in optB88-vdW and 1.76 (52%) in RPBE. Every one was too far uphill in every method, so the methods' spread doesn't show this error. VASP repeated three of them in all but RPBE, and was a further 0.05 to 0.36 eV uphill (2% to 13% of the error). In rev-vdW-DF2, 93 differences between them of over 0.3 eV (5.1 on average) were 15% off, and 95% had the right sign. So rev-vdW-DF2 missed our pass mark (0.5 eV and 15%). For 3 that burn two precursors' ligands, the mean absolute error was 5.53 eV (8.9% of the mean size) in rev-vdW-DF2, 4.46 (7.1%) in r²SCAN+rVV10, 5.67 (9.1%) in optB88-vdW and 4.88 (7.8%) in RPBE. So rev-vdW-DF2 missed our pass mark (the same).", "Against 15 barriers of small molecules on Ru, Rh, Ir and NiAl, derived from measurements (three are those of functionals that match molecular beams, one of them RPBE), the mean absolute error was 0.41 eV (46% of the mean size) in rev-vdW-DF2, 0.50 (55%) in r²SCAN+rVV10, 0.35 (39%) in optB88-vdW and 0.16 (18%) in RPBE. On average rev-vdW-DF2 put the 7 from the gas 0.56 eV (77%) too low, the 5 splittings on the surface 0.29 eV (31%) too low and the 3 recombinations 0.28 eV (22%) too high. In rev-vdW-DF2, 29 differences between them of over 0.2 eV (0.87 on average) were 58% off, and 86% had the right sign. So rev-vdW-DF2 missed our pass mark (0.2 eV and 25%, with differences under 50% off and 85% right in sign). RPBE met it. Trends between faces are barely tested. No measured case had a halogen, a precursor or a large ligand, or was on Mo or a silicide.", "Against 9 binding energies of H, O and small molecules on Ru, Rh and Ir, derived from measurements, the mean absolute error was 0.33 eV (29% of the mean size) in rev-vdW-DF2, 0.49 (43%) in r²SCAN+rVV10, 0.33 (29%) in optB88-vdW and 0.29 (25%) in RPBE. In rev-vdW-DF2, all of them were too strong. RPBE's error is mostly that of NH₃ and two alkanes, which it binds too weakly or not at all. In rev-vdW-DF2, 7 differences between them of over 0.2 eV (0.61 on average) were 25% off, and 100% had the right sign. So rev-vdW-DF2 missed our pass mark (0.2 eV and 25%, with differences under 50% off and 85% right in sign). Trends between faces are barely tested. No measured case had a halogen, a precursor or a large ligand, or was on Mo or a compound."], "this_network": {"fragments": 69, "steps": {"with a saddle": 82, "with no saddle on their lowest proposed path": 1, "with an estimated top": 1, "dropped, since a fragment of theirs falls apart by itself": 2, "left out for want of a value": 1}, "layers": 13, "left_out": ["SiCl* + H* → HCl* + Si*"]}, "how_steps_are_given": "Each functional's list is the reaction energy and the barrier (electronic, in eV), and log10 of the rate constant per second at 200, 300 and 400 °C. All are for the bare face, and count from reactants that lie apart, so crowding changes them. A rate is the constant times each reactant's coverage, and a landing's is for one site at its dose's pressure. The bonds and the prefactor are rev-vdW-DF2's, and the prefactor goes with the electronic barrier at 300 °C. The lists of fastest steps rank only scissions, chosen transfers and desorption, and not additions or most other reverse steps, which may be faster.", "cycle": {"simulation": "rev-vdW-DF2's at 400 °C", "outcome": "no growth of TiSi2, with solid SiC favoured", "route": "A closed route for one unit of film, which doesn't run at any useful rate. It's pieced together from the commonest steps in any of that simulation's cycles, with a preference for taking up a co-reactant and for ordinary by-products.", "net": {"reaction": "Ti(C6H6)2(g) + 2 SiH3Cl(g) → TiSi2(s) + 2 C6H6(g) + 2 H2(g) + 2 HCl(g)", "electronic energy, and free energy at 200, 300 and 400 °C with each gas at 1 bar, in eV": {"rev-vdW-DF2": [-0.45, -2.15, -2.49, -2.82], "r²SCAN+rVV10": [-0.23, -1.93, -2.26, -2.6], "optB88-vdW": [-0.08, -1.77, -2.11, -2.45], "RPBE": [-0.65, -2.35, -2.68, -3.02]}, "agreement": "The functionals agree on the sign at 300 °C, where they differ by up to 0.57 eV, or 24% of its mean size.", "by_other_methods": {"about": "Enthalpy at 298 K, partly from measurement. The gases and the solid's free atoms are in each method, in Gaussians, with rev-vdW-DF2's vibrations. The atoms condense by their elements' measured enthalpies of sublimation (CRC Handbook, 2000), and a compound forms from its elements in rev-vdW-DF2. It has no spin–orbit coupling, whose lowering of a heavy atom would put deposition further downhill. No rate or simulation uses it. Against the tabulated enthalpies of 12 reductions of gaseous halides and oxides by H₂, the mean absolute error was 0.46 eV (20% of the mean size) in ωB97M-V, 0.55 (23%) in ωB97M(2) and 0.35 (15%) in CCSD(T). So ωB97M-V missed our pass mark (0.5 eV and 15%). On the 26 reactions by which the slabs' methods were checked, the mean absolute error was 0.72 eV (21% of the mean size) in ωB97M-V, 0.85 (25%) in ωB97M(2) and 0.32 (9.4%) in CCSD(T). On the 3 that burn ligands, the mean absolute error was 1.68 eV (2.7% of the mean size) in ωB97M-V, 1.68 (2.7%) in ωB97M(2) and 0.32 (2.1%) in CCSD(T) (on the 1 that gave a value). No scored case had Rh or Ir.", "enthalpy_at_25_°C_eV": {"CCSD(T)": -0.56, "ωB97M-V": -1.29, "ωB97M(2)": -0.6}}}, "doses": [{"dose": "Ti(C6H6)2", "sum": "Ti(C6H6)2(g) + 2 Si* → TiSi2(s) + 2 C6H6(g)", "steps": [{"step": "Ti(C6H6)2(g) → Ti(C6H6)2*", "rev-vdW-DF2": [-1.41, 0.0, 3.8, 3.7, 3.7], "r²SCAN+rVV10": [-1.49, 0.0, 3.8, 3.7, 3.7], "optB88-vdW": [-1.49, 0.0, 3.8, 3.7, 3.7], "RPBE": [-0.2, 0.0, 1.4, 1.3, 1.2]}, {"step": "Ti(C6H6)2* → Ti(C6H6)* + C6H6*", "times": "2", "rev-vdW-DF2": [-2.03, 0.56, 6.2, 7.1, 7.8], "r²SCAN+rVV10": [-2.06, 0.59, 5.9, 6.9, 7.6], "optB88-vdW": [-1.97, 0.55, 6.3, 7.2, 7.9], "RPBE": [-1.34, 1.08, 0.6, 2.6, 3.9], "bonds_at_the_saddle": "Ti–C 2.32 Å", "log10_prefactor": 12.0}, {"step": "Ti(C6H6)* → Ti(cyclo[CCHCHCHCHCH])* + H*", "rev-vdW-DF2": [0.29, 0.98, 3.7, 5.3, 6.5], "r²SCAN+rVV10": [0.31, 0.98, 3.7, 5.3, 6.4], "optB88-vdW": [0.42, 1.0, 3.5, 5.1, 6.3], "RPBE": [0.64, 1.06, 2.8, 4.6, 5.8], "bonds_at_the_saddle": "C–H 1.75 Å", "log10_prefactor": 13.9}, {"step": "Ti(cyclo[CCHCHCHCHCH])* → Ti* + cyclo[CCHCHCHCHCH]*", "rev-vdW-DF2": [0.74, 1.7, -4.6, -1.5, 0.7], "r²SCAN+rVV10": [0.84, 1.79, -5.6, -2.3, 0.1], "optB88-vdW": [0.66, 1.59, -3.4, -0.5, 1.6], "RPBE": [0.83, 1.79, -5.6, -2.3, 0.0], "bonds_at_the_saddle": "Ti–C 2.29 Å", "log10_prefactor": 13.5}, {"step": "Ti(C6H6)* + cyclo[CCHCHCHCHCH]* → Ti(cyclo[CCHCHCHCHCH])(C6H6)*", "rev-vdW-DF2": [0.38, 1.14, 2.0, 4.1, 5.6], "r²SCAN+rVV10": [0.36, 1.19, 1.4, 3.7, 5.2], "optB88-vdW": [0.24, 1.04, 3.1, 5.0, 6.4], "RPBE": [0.13, 0.82, 5.4, 6.9, 8.0], "bonds_at_the_saddle": "Ti–C 3.13 Å", "log10_prefactor": 14.1}, {"step": "Ti(cyclo[CCHCHCHCHCH])(C6H6)* + H* → Ti(C6H6)2*", "rev-vdW-DF2": [1.54, 2.09, -9.9, -6.1, -3.4], "r²SCAN+rVV10": [1.58, 2.18, -10.9, -6.9, -4.1], "optB88-vdW": [1.58, 2.17, -10.7, -6.8, -4.0], "RPBE": [0.92, 2.03, -9.3, -5.6, -3.0], "bonds_at_the_saddle": "C–H 1.69 Å", "log10_prefactor": 12.3}, {"step": "C6H6* → C6H6(g)", "times": "2", "rev-vdW-DF2": [1.46, 1.46, 2.0, 4.5, 6.3], "r²SCAN+rVV10": [1.47, 1.47, 1.9, 4.4, 6.2], "optB88-vdW": [1.42, 1.42, 2.4, 4.9, 6.6], "RPBE": [0.1, 0.1, 13.0, 13.1, 13.1], "log10_prefactor": 17.4}, {"step": "Ti* → Ti(s)", "reaction_energy_eV": {"rev-vdW-DF2": -0.28, "r²SCAN+rVV10": -0.21, "optB88-vdW": -0.27, "RPBE": -0.27}}, {"step": "1/2 Ti(s) + Si* → 1/2 TiSi2(s)", "times": "2", "reaction_energy_eV": {"rev-vdW-DF2": -0.21, "r²SCAN+rVV10": -0.22, "optB88-vdW": -0.13, "RPBE": -0.18}}]}, {"dose": "SiH3Cl", "sum": "2 SiH3Cl(g) → 2 H2(g) + 2 HCl(g) + 2 Si*", "steps": [{"step": "SiH3Cl(g) → SiH3Cl*", "times": "2", "rev-vdW-DF2": [-1.58, 0.0, 5.0, 5.0, 4.9], "r²SCAN+rVV10": [-1.61, 0.0, 5.0, 5.0, 4.9], "optB88-vdW": [-1.51, 0.0, 5.0, 5.0, 4.9], "RPBE": [-0.7, 0.0, 5.0, 5.0, 4.9]}, {"step": "SiH3Cl* → SiH2Cl* + H*", "times": "2", "rev-vdW-DF2": [-0.27, 0.02, 13.0, 13.1, 13.1], "r²SCAN+rVV10": [-0.38, 0.01, 13.0, 13.1, 13.1], "optB88-vdW": [-0.2, 0.03, 13.0, 13.0, 13.0], "RPBE": [-0.37, 0.01, 13.0, 13.1, 13.1], "bonds_at_the_saddle": "Si–H 1.91 Å", "log10_prefactor": 13.2}, {"step": "SiH2Cl* → SiHCl* + H*", "times": "2", "rev-vdW-DF2": [-0.27, 0.35, 10.2, 10.8, 11.2], "r²SCAN+rVV10": [-0.26, 0.39, 9.8, 10.4, 10.9], "optB88-vdW": [-0.25, 0.38, 9.9, 10.5, 10.9], "RPBE": [-0.1, 0.35, 10.2, 10.8, 11.2], "bonds_at_the_saddle": "Si–H 2.16 Å", "log10_prefactor": 13.9}, {"step": "SiHCl* → SiCl* + H*", "times": "2", "note": "In DFT further bonds parted beyond its top.", "rev-vdW-DF2": [0.33, 0.37, 9.5, 10.2, 10.6], "r²SCAN+rVV10": [0.37, 0.49, 8.3, 9.2, 9.8], "optB88-vdW": [0.33, 0.38, 9.4, 10.1, 10.5], "RPBE": [0.2, 0.4, 9.2, 9.9, 10.4], "bonds_at_the_saddle": "Si–H 2.22 Å", "log10_prefactor": 13.4}, {"step": "SiCl* → Cl* + Si*", "times": "2", "rev-vdW-DF2": [-1.02, 0.01, 12.1, 12.1, 12.1], "r²SCAN+rVV10": [-0.97, 0.02, 12.0, 12.0, 12.0], "optB88-vdW": [-1.07, 0.01, 12.1, 12.1, 12.1], "RPBE": [-0.91, 0.02, 12.0, 12.0, 12.1], "bonds_at_the_saddle": "Si–Cl 2.11 Å", "log10_prefactor": 12.2}, {"step": "Cl* + H* → HCl(g)", "times": "2", "note": "No minimum was found for HCl*, whose pieces stand for it.", "rev-vdW-DF2": [2.25, 2.25, -8.7, -4.5, -1.7], "r²SCAN+rVV10": [2.33, 2.33, -9.5, -5.2, -2.3], "optB88-vdW": [2.33, 2.33, -9.5, -5.2, -2.2], "RPBE": [1.76, 1.76, -3.4, -0.2, 2.0], "log10_prefactor": 15.3}, {"step": "2 H* → H2*", "times": "2", "rev-vdW-DF2": [0.09, 0.53, 7.7, 8.7, 9.4], "r²SCAN+rVV10": [0.08, 0.51, 8.0, 8.9, 9.5], "optB88-vdW": [0.07, 0.58, 7.2, 8.2, 9.0], "RPBE": [0.02, 0.5, 8.0, 8.9, 9.6], "bonds_at_the_saddle": "H–H 1.12 Å", "log10_prefactor": 13.3}, {"step": "H2* → H2(g)", "times": "2", "rev-vdW-DF2": [0.39, 0.39, 10.4, 10.9, 11.3], "r²SCAN+rVV10": [0.43, 0.43, 9.9, 10.5, 11.0], "optB88-vdW": [0.38, 0.38, 10.4, 11.0, 11.3], "RPBE": [0.17, 0.17, 12.7, 12.8, 12.9], "log10_prefactor": 14.3}]}]}, "competing_reactions": {"fastest_steps_of_each_reactant_and_ligand": {"Ti(C6H6)2*": [{"step": "Ti(C6H6)2* → Ti(cyclo[CCHCHCHCHCH])(C6H6)* + H*", "rev-vdW-DF2": [-1.54, 0.54, 7.1, 7.9, 8.4], "r²SCAN+rVV10": [-1.58, 0.6, 6.5, 7.3, 7.9], "optB88-vdW": [-1.58, 0.59, 6.6, 7.4, 8.0], "RPBE": [-0.92, 1.11, 1.1, 2.9, 4.1], "bonds_at_the_saddle": "C–H 1.69 Å", "log10_prefactor": 12.6}, {"step": "Ti(C6H6)2* → Ti(C6H6)* + C6H6*", "values": "as above"}, {"step": "Ti(C6H6)2* → Ti(C6H6)2(g)", "rev-vdW-DF2": [1.41, 1.41, 2.4, 4.8, 6.5], "r²SCAN+rVV10": [1.49, 1.49, 1.6, 4.2, 6.0], "optB88-vdW": [1.49, 1.49, 1.6, 4.2, 5.9], "RPBE": [0.2, 0.2, 13.0, 13.1, 13.1], "log10_prefactor": 17.3}], "SiH3Cl*": [{"step": "SiH3Cl* → SiH2Cl* + H*", "values": "as above"}, {"step": "SiH3Cl* → SiH3* + Cl*", "rev-vdW-DF2": [-1.11, 0.21, 10.6, 11.0, 11.2], "r²SCAN+rVV10": [-1.25, 0.2, 10.7, 11.0, 11.3], "optB88-vdW": [-1.12, 0.19, 10.8, 11.1, 11.4], "RPBE": [-1.19, 0.2, 10.6, 11.0, 11.3], "bonds_at_the_saddle": "Si–Cl 3.07 Å", "log10_prefactor": 12.8}, {"step": "SiH3Cl* → SiH3Cl(g)", "rev-vdW-DF2": [1.58, 1.58, -0.1, 2.8, 4.7], "r²SCAN+rVV10": [1.61, 1.61, -0.4, 2.5, 4.5], "optB88-vdW": [1.51, 1.51, 0.7, 3.4, 5.2], "RPBE": [0.7, 0.7, 9.3, 10.5, 11.3], "log10_prefactor": 16.7}], "C6H6*": [{"step": "C6H6* → C6H6(g)", "values": "as above"}, {"step": "C6H6* → cyclo[CCHCHCHCHCH]* + H*", "rev-vdW-DF2": [0.11, 1.37, -0.1, 2.1, 3.7], "r²SCAN+rVV10": [0.12, 1.45, -0.9, 1.5, 3.2], "optB88-vdW": [0.15, 1.47, -1.2, 1.3, 3.0], "RPBE": [0.29, 1.57, -2.2, 0.4, 2.3], "bonds_at_the_saddle": "C–H 1.67 Å", "log10_prefactor": 14.2}]}, "the_precursor_alone": {"about": "One dose and purge of the precursor on the clean face at 400 °C, in rev-vdW-DF2's simulation.", "gases_given_off_less_taken_up_per_nm2": {"H2(g)": 6.0, "Ti(C6H6)2(g)": -1.6, "C6H6(g)": 0.32, "C2H2(g)": 0.07}, "left_on_each_nm2": {"C2*": 3.3, "Si*": 3.1, "CHCHCC*": 1.9, "CCCHCHCC*": 0.35, "CCHC*": 0.11}, "one_of_its_routes": "TiSi2(s) + Ti(C6H6)2(g) → 2 TiSi(s) + 2 CCCHCHCC* + 4 H2(g)", "steps": [{"step": "Ti(C6H6)2(g) → Ti(C6H6)2*", "values": "as above"}, {"step": "Ti(C6H6)2* → Ti(cyclo[CCHCHCHCHCH])(C6H6)* + H*", "values": "as above"}, {"step": "Ti(cyclo[CCHCHCHCHCH])(C6H6)* → Ti(C6H6)* + cyclo[CCHCHCHCHCH]*", "rev-vdW-DF2": [-0.38, 0.76, 4.7, 6.1, 7.1], "r²SCAN+rVV10": [-0.36, 0.83, 4.0, 5.5, 6.6], "optB88-vdW": [-0.24, 0.8, 4.3, 5.8, 6.8], "RPBE": [-0.13, 0.69, 5.4, 6.7, 7.6], "bonds_at_the_saddle": "Ti–C 3.13 Å", "log10_prefactor": 12.8}, {"step": "Ti(C6H6)* → Ti(cyclo[CCHCHCHCHCH])* + H*", "values": "as above"}, {"step": "Ti(cyclo[CCHCHCHCHCH])* → Ti* + cyclo[CCHCHCHCHCH]*", "values": "as above"}, {"step": "cyclo[CCHCHCHCHCH]* → cyclo[CCCHCHCHCH]* + H*", "times": "2", "rev-vdW-DF2": [0.2, 0.87, 5.4, 6.8, 7.8], "r²SCAN+rVV10": [0.16, 0.9, 5.1, 6.5, 7.5], "optB88-vdW": [0.18, 0.95, 4.6, 6.1, 7.1], "RPBE": [0.31, 1.02, 3.9, 5.5, 6.7], "bonds_at_the_saddle": "C–H 1.62 Å", "log10_prefactor": 14.4}, {"step": "cyclo[CCCHCHCHCH]* → cyclo[CCCCHCHCH]* + H*", "times": "2", "rev-vdW-DF2": [0.73, 1.26, 1.4, 3.5, 5.0], "r²SCAN+rVV10": [0.75, 1.37, 0.3, 2.6, 4.2], "optB88-vdW": [0.72, 1.39, 0.0, 2.4, 4.0], "RPBE": [0.71, 1.44, -0.5, 1.9, 3.6], "bonds_at_the_saddle": "C–H 1.82 Å", "log10_prefactor": 14.6}, {"step": "cyclo[CCCCHCHCH]* → CCHCHCHCC*", "times": "2", "rev-vdW-DF2": [-0.16, 1.16, 1.1, 3.2, 4.6], "r²SCAN+rVV10": [-0.22, 1.26, 0.1, 2.3, 3.9], "optB88-vdW": [-0.13, 1.26, 0.1, 2.3, 3.9], "RPBE": [0.07, 1.43, -1.7, 0.8, 2.6], "bonds_at_the_saddle": "C–C 1.99 Å", "log10_prefactor": 13.4}, {"step": "CCHCHCHCC* → CCCHCHCC* + H*", "times": "2", "rev-vdW-DF2": [0.3, 1.45, -0.4, 2.0, 3.7], "r²SCAN+rVV10": [0.43, 1.57, -1.7, 0.9, 2.8], "optB88-vdW": [0.43, 1.52, -1.1, 1.4, 3.2], "RPBE": [0.36, 1.58, -1.7, 0.9, 2.7], "bonds_at_the_saddle": "C–H 1.55 Å", "log10_prefactor": 14.8}, {"step": "2 H* → H2*", "times": "4", "values": "as above"}, {"step": "H2* → H2(g)", "times": "4", "values": "as above"}, {"step": "Ti* → Ti(s)", "values": "as above"}, {"step": "TiSi2(s) → TiSi(s) + Si*", "times": "2", "reaction_energy_eV": {"rev-vdW-DF2": -0.51, "r²SCAN+rVV10": -0.6, "optB88-vdW": -0.61, "RPBE": -0.53}}, {"step": "1/2 Ti(s) + Si* → 1/2 TiSi2(s)", "times": "2", "values": "as above"}]}, "by_thermodynamics": {"about": "Each reactant's most favourable overall reaction by itself or with the film, whatever its rate, among the calculated solids and this network's gases, by rev-vdW-DF2's free energy at 300 °C.", "Ti(C6H6)2": {"reaction": "11/3 TiSi2(s) + Ti(C6H6)2(g) → 22/3 SiC(s) + 14/3 TiC(s) + 6 H2(g)", "electronic energy, and free energy at 200, 300 and 400 °C with each gas at 1 bar, in eV": {"rev-vdW-DF2": [-7.34, -10.82, -11.26, -11.71], "r²SCAN+rVV10": [-8.46, -11.94, -12.38, -12.83], "optB88-vdW": [-8.57, -12.06, -12.5, -12.94], "RPBE": [-3.39, -6.87, -7.31, -7.76]}, "agreement": "The functionals agree on the sign at 300 °C, where they differ by up to 5.19 eV, or 48% of its mean size."}, "SiH3Cl": {"reaction": "1/4 TiSi2(s) + SiH3Cl(g) → 3/2 Si(s) + 1/4 TiCl4(g) + 3/2 H2(g)", "electronic energy, and free energy at 200, 300 and 400 °C with each gas at 1 bar, in eV": {"rev-vdW-DF2": [-0.28, -0.62, -0.68, -0.75], "r²SCAN+rVV10": [-0.23, -0.58, -0.64, -0.7], "optB88-vdW": [-0.35, -0.69, -0.76, -0.82], "RPBE": [-0.1, -0.44, -0.5, -0.57]}, "agreement": "The functionals agree on the sign at 300 °C, where they differ by up to 0.26 eV, or 40% of its mean size."}}, "decomposition_in_the_gas": {"method": "Single points in Gaussian bases in our DFT code, on PBE0-D3(BJ) structures, for the single steps that a search with the learned potential OrbMol-v2 found likeliest. Saddles have transition-state theory's rates, and bonds that break without one a ceiling, from rejoining at every collision. The rates are for 10 Pa of the vapour in 100 Pa of N2, and are forward ones alone, so less is lost where the products rejoin. Surfaces, chains and routes of several steps aren't counted, and can be far faster. Against 5 measured rates of silanes' and aluminium alkyls' eliminations at high pressure, the rates were off by a mean factor of 18.1 in ωB97M-V, 19.8 in PBE0-D3(BJ) and 86.0 in r²SCAN-D4. As free-energy barriers, in ωB97M-V, 8 differences between them of over 0.2 eV (0.68 on average) were 29% off, and 100% had the right sign. So ωB97M-V missed our pass mark (tenfold, with differences under 50% off and 85% right in sign). No transition metal's rate was checked, nor the slowing at low pressure. These rates aren't in the simulation.", "Ti(C6H6)2": {"fastest_at_400_°C": "Ti(C6H6)2 → Ti(C6H6) + C6H6", "doubts": ["Some of these results are doubtful; see the notes after them."], "log10 of a ceiling on the calculated channels' forward rate per second at 200, 300 and 400 °C": {"ωB97M-V": [-10.7, -5.3, -1.5], "PBE0-D3(BJ)": [-13.1, -7.3, -3.2], "r²SCAN-D4": [-14.2, -8.2, -4.0], "ωB97M(2)": [-18.5, -11.7, -7.0], "CCSD(T)": [-18.9, -12.1, -7.3]}, "notes_on_the_results": {"doubts": ["The fastest channel, Ti(C6H6)2 → Ti(C6H6) + C6H6, needs a change of spin, so its real rate may be lower by many powers of ten.", "ωB97M-V's energy of Ti(C6H6)2 → Ti(C6H6) + C6H6 is 75 kJ/mol below CCSD(T)'s 360 (both electronic), so the main value is unsure.", "The energy of Ti(C6H6)2 → Ti(C6H6) + C6H6 by ωB97M(2) lies 39 kJ/mol outside the other functionals' 286 to 318 (all electronic). Either side may be wrong."]}}, "SiH3Cl": {"fastest_at_400_°C": "SiH3Cl → SiHCl + H2", "log10 of the calculated channels' forward rate per second at 200, 300 and 400 °C": {"ωB97M-V": [-16.1, -11.2, -7.7], "PBE0-D3(BJ)": [-14.9, -10.2, -6.9], "r²SCAN-D4": [-14.4, -9.8, -6.6], "ωB97M(2)": [-17.2, -12.1, -8.5], "CCSD(T)": [-16.5, -11.5, -8.0]}}}}, "simulated_growth": {"about": "Simulated every 25 °C. Growth is the metal's atoms a nm² in the last cycle, and counts from 0.15. It's unlimited, as in chemical vapour deposition, if it's over 30 or if a dose of the precursor by itself still deposits over a quarter as much after 200 to 1,900 s of it, on the shared steps, which lack any traps or routes that this cycle's add. That deposit may then still be changing, by tenfold or more. What one reactant deposits otherwise is named at about that share, and etching is a net loss of the metal. Such rates assume an endless supply of gas. Self-limited growth needn't be saturated, since the cycle may clear the residues that stop a reactant by itself. A window is where growth is self-limited, the metal's share of the deposit is within 9 at.% of the film's, the precursor doesn't go on depositing with its residues, and no foreign solid is named. One is named only if it's favoured at the end of every dose (in unlimited growth, of the precursor's), among the elements and the incomplete set of compounds, nearly all binary, that were calculated. The face also has to hold over one atom a nm² of each of its foreign elements, even if only in whole ligands, so a solid may be favoured within a window too. Of several, the one that gains most for each of its atoms is named, though another may be more stable. All four functionals put every checked deposition from a halide, a carbonyl or RuO4 too far uphill, by about half of its enthalpy's mean size, so a lack of growth, or etching, may be false even where they agree.", "doubt": "The precursor's carbon has no sink in the model's main runs, so any that stays shuts the face, and limits the growth by assumption. A lack of deposition by the precursor alone, or a window's upper end, is therefore no sign that it's stable. In the other limit, if its carbon can also become graphite with no barrier, which may be too easy, the precursor alone first goes on depositing at 325 °C in rev-vdW-DF2. Only bare C atoms and chains become graphite, so any other fragments can jam the face, and delay that by over 100 K. Near or below the simulated amounts of Si*, DFT's layers rebuild the face or react, so their saturation is unsure, and a real face may go on reacting.", "rev-vdW-DF2": {"outcomes": {"50 °C": "no growth of TiSi2", "75 to 650 °C": "no growth of TiSi2, with solid SiC favoured"}, "°C": [100, 150, 200, 250, 300, 350, 400], "Ti in a cycle": [0, 0, 0, 0, 0, 0, 0], "Si in a cycle": [0, 0, 0, 0.0051, 0, 0, 0], "Ti from the precursor alone, with no sink for its carbon": [0, 0, 0, 0.01, 0, 0, 0], "Ti from the precursor alone, if its residues can form solids, and its carbon graphite, with no barrier": [0, 0, 0, 0.011, 0.0072, 1.5, 2.9], "still_changing_in_the_last_cycle": "250 °C", "C left in broken ligands by its first dose": [12, 16, 17, 17, 17, 17, 17], "at_400_°C_where_the_cycles_give_no_growth": {"left_on_each_nm2": {"Si*": 17, "C2*": 8.1}, "most_limiting_step": "The face is still slowly filling with C, of which the doses remove less than they bring."}}, "r²SCAN+rVV10": {"outcomes": {"50 °C": "no growth of TiSi2", "75 to 650 °C": "no growth of TiSi2, with solid SiC favoured"}, "°C": [100, 150, 200, 250, 300, 350, 400], "Ti in a cycle": [0, 0, 0, 0, 0, 0, 0], "Si in a cycle": [0, 0, 0, 0.0085, 0, 0, 0], "Ti from the precursor alone, with no sink for its carbon": [0, 0, 0, 0, 0.018, 0, 0], "Ti from the precursor alone, if its residues can form solids, and its carbon graphite, with no barrier": [0, 0, 0, 0, 0.029, 0.26, 2.5], "still_changing_in_the_last_cycle": "275 °C", "C left in broken ligands by its first dose": [12, 17, 17, 17, 17, 17, 17], "at_400_°C_where_the_cycles_give_no_growth": {"left_on_each_nm2": {"Si*": 17, "C2*": 8.1}, "most_limiting_step": "The face is still slowly filling with C, of which the doses remove less than they bring."}}, "optB88-vdW": {"outcomes": {"50 °C": "no growth of TiSi2", "75 to 650 °C": "no growth of TiSi2, with solid SiC favoured"}, "°C": [100, 150, 200, 250, 300, 350, 400], "Ti in a cycle": [0, 0, 0.0061, 0, 0, 0, 0], "Si in a cycle": [0, 0, 0.012, 0, 0, 0, 0], "Ti from the precursor alone, with no sink for its carbon": [0, 0, 0, 0.0064, 0, 0, 0], "Ti from the precursor alone, if its residues can form solids, and its carbon graphite, with no barrier": [0, 0, 0, 0.012, 0, 1.4, 3.1], "C left in broken ligands by its first dose": [10, 12, 15, 17, 16, 16, 16], "at_400_°C_where_the_cycles_give_no_growth": {"left_on_each_nm2": {"Si*": 17, "C2*": 8.1}, "most_limiting_step": "The face is still slowly filling with C, of which the doses remove less than they bring."}}, "RPBE": {"outcomes": {"50 to 650 °C": "no growth of TiSi2"}, "°C": [100, 150, 200, 250, 300, 350, 400], "Ti in a cycle": [0, 0, 0, 0, 0, 0, 0], "Si in a cycle": [0, 0, 0, 0, 0, 0, 0], "Ti from the precursor alone, with no sink for its carbon": [0, 0, 0, 0, 0, 0, 0], "Ti from the precursor alone, if its residues can form solids, and its carbon graphite, with no barrier": [0, 0, 0, 0, 0, 0, 0], "C left in broken ligands by its first dose": [0, 0, 0, 0, 0, 0, 0], "at_400_°C_where_the_cycles_give_no_growth": {"left_on_each_nm2": {"Si*": 15}, "most_limiting_step": "Ti(C6H6)2* → Ti(cyclo[CCHCHCHCHCH])(C6H6)* + H*, in the dose and purge of Ti(C6H6)2. Its barrier on the bare face is 1.11 eV. Made ten times faster both ways, it raises the growth a few cycles later from 7.8e-07 to 5.3e-06, the most of 23 tried that pile up no residue. Over the last 20 of 200 more cycles the mean growth is 5.2e-06 with that haste, and 7.8e-07 without."}}, "rev-vdW-DF2, if every adsorbate crowds every other": {"50 to 175 °C": "no growth of TiSi2", "200 to 225 °C": "no growth of TiSi2, with solid SiC favoured", "250 to 650 °C": "no growth of TiSi2"}, "rev-vdW-DF2, if a metal atom can join or leave the film with one halogen, as at a kink": {"50 °C": "no growth of TiSi2", "75 to 650 °C": "no growth of TiSi2, with solid SiC favoured"}}, "one_simulated_cycle": {"about": "Cycle 100 of rev-vdW-DF2's simulation at 400 °C, on each nm². Only the largest amounts are given.", "doses": [{"dose": "Ti(C6H6)2", "gases_given_off_less_taken_up": {}, "left_after_its_purge": {"Si*": 17, "C2*": 8.1}, "change_in_solids": {}}, {"dose": "SiH3Cl", "gases_given_off_less_taken_up": {}, "left_after_its_purge": {"Si*": 17, "C2*": 8.1}, "change_in_solids": {}}]}, "simulated_window_up_to_400_°C": {"rev-vdW-DF2": "none", "r²SCAN+rVV10": "none", "optB88-vdW": "none", "RPBE": "none", "agreement": "No functional has one.", "rev-vdW-DF2, if every adsorbate crowds every other": "none", "rev-vdW-DF2, if the steps whose tops weren't found have no barrier": "none", "rev-vdW-DF2, if a metal atom can join or leave the film with one halogen, as at a kink": "none"}}